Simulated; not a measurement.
{"formula": "SrP2S6", "space_group": "C2/c", "property": "electric field gradients and quadrupole couplings", "method": {"name": "r²SCAN+rVV10", "program": "dft", "known_error": "In our tests on 74 crystals, 83 quadrupole couplings of various elements lay typically 10% from the measured ones, and within 25% four times in five, though small ones can be far off."}, "notes": ["The gradients are for atoms at rest. Vzz is the tensor's principal value of largest size. A coupling is the size of eQVzz/h, for the isotope's tabulated quadrupole moment Q (Stone, IAEA, INDC(NDS)-0833, 2021). A site's number counts its element's sites in the structure's order.", "The remaining notes are on the crystal's structure and ground state.", "The gap in r²SCAN+rVV10 is typically 20 to 30% too narrow, by our tests."], "structure": {"cell": {"a": 12.038, "b": 13.011, "c": 5.684, "beta": 98.77}, "sites": [["Sr", "4e", 0, 0.1294, 0.25], ["P", "8f", 0.2073, 0.4231, 0.2268], ["S", "8f", 0.1234, 0.0848, 0.7458], ["S", "8f", 0.1276, 0.3043, 0.0727], ["S", "8f", 0.1492, 0.4353, 0.5586]], "relaxed_in": "r²SCAN+rVV10", "starting_structure": "a calculated one from the Alexandria database"}, "values": {"sites": {"Sr": {"Vzz_1e21_V_per_m2": 3.4, "asymmetry": 0.45, "isotope": "87Sr", "quadrupole_coupling_size_MHz": 25.1, "highest_NQR_line_MHz": 4.11}, "P": {"Vzz_1e21_V_per_m2": -4.04, "asymmetry": 0.68}, "S1": {"Vzz_1e21_V_per_m2": 19.1, "asymmetry": 0.15, "Vzz_axis": "towards a neighbouring P", "isotope": "33S", "quadrupole_coupling_size_MHz": 32.1, "highest_NQR_line_MHz": 16.1}, "S2": {"Vzz_1e21_V_per_m2": 19.0, "asymmetry": 0.27, "Vzz_axis": "towards a neighbouring P", "isotope": "33S", "quadrupole_coupling_size_MHz": 31.9, "highest_NQR_line_MHz": 16.2}, "S3": {"Vzz_1e21_V_per_m2": -20.9, "asymmetry": 0.65, "Vzz_axis": "at 88° to its shortest bond (to P)", "isotope": "33S", "quadrupole_coupling_size_MHz": 35.0, "highest_NQR_line_MHz": 18.7}}}, "ground_state": {"method": "r²SCAN+rVV10", "program": "dft", "energy_above_hull_meV_per_atom": 95, "magnetic_order": "none"}, "notes_on_the_results": {"notes": ["By Löwdin's projections, S1's p orbital along the axis of Vzz holds 1.18 electrons, and the two across it 1.73 each on average; S2's p orbital along the axis of Vzz holds 1.15 electrons, and the two across it 1.72 each on average; S3's p orbital along the axis of Vzz holds 1.82 electrons, and the two across it 1.26 each on average. These counts move charge from anions to cations, so they compare only between sites with like neighbours, and to about 0.03 electron. In our tests such counts followed large changes of a gradient, but not always those of about 10%."]}, "run_times": {"this_property": ["r²SCAN+rVV10 single point with electric field gradients (18 atoms, 90 k-points): 10 s on 16 vCPUs (AMD EPYC).", "r²SCAN+rVV10 single point (18 atoms, 90 k-points): 15 s on 16 vCPUs (AMD EPYC).", "Together these used 6.7 vCPU-minutes."]}}